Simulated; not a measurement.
{"material": "amorphous SiO₂/largely crystalline HfO₂ with an oxide layer of 50% Pa and 50% Ta, at 3.6×10¹⁴ cations/cm²", "family": "thinner and thicker dipole layers between amorphous silica and largely crystalline hafnia", "design": {"dopant": "Ta", "codopant": "Pa", "share": 50, "cations": 4}, "added_cations_1e14_per_cm2": {"Pa": 1.81, "Ta": 1.81}, "method": "Learned potentials made this structure. NEP89 quenched the two films, and PET-MAD relaxed them, and then, with every mass set to 25 u, melted the middle of the stack at 5000 K, held it at 3200 K for 4.5 ps, cooled it to 1400 K in 9 ps and then to 100 K, and relaxed it. r²SCAN at 500 eV (PAW, Γ point, dipole correction) then relaxed it for up to 12 steps, towards 0.12 eV/Å. Atoms tagged 0 stayed where the potentials put them, and those tagged 2 moved as one body. The undoped stacks' and crystalline oxides' values were calculated beforehand in the DFT code, with the same PAW files. A threshold shift is the vacuum step of a blank, which is the same stack with a layer of HfO₂, less this stack's. The blank's layer has as many cations as this one. What HSE06 adds to the blank is taken from a blank with eight. No cell was tested for whether bonds still join the silica to the hafnia.", "check_against_measurements": "At this dose the method failed its check. With La, Al and Y, mean shifts from the blank were 0.165 V off, where predicting no shift gives 0.166, though the three came out in the measured order. From the stack with no layer, which wasn't the check's zero, they were 0.05 V off. The measured values were interpolated or scaled from other doses, and the other elements and quantities are unchecked at this one. No measured shift was compared for Pa. Measured with Ta alone, in other stacks: about +0.1 V from a cap of unknown dose (Sato et al., VLSI Symposium 2008).", "limits": "There is no silicon channel, gate metal or fixed charge, and the layer was put at the interface by hand. The potentials have no explicit long-range electrostatics. PET-MAD's energies favour large dipoles more than r²SCAN's do, so it probably exaggerates differences between layers. The slab's free faces can set its gap. The melt's height is fixed by an assumed volume for each oxide, which the added thickness mostly repeats.", "note": "This is one small glass. Its step scatters from glass to glass by 0.6 to 1.2 V, depending on the layer, so only the mean of many is a prediction. A state's shares are as the DFT code divides it among the atoms, and another division would give other shares.", "zero_of_the_shifts": "The blank only adds HfO₂ to HfO₂, which should shift nothing, yet its vacuum step lies 0.21 ± 0.05 V from that of the stack with no layer, for an unknown cause. So the zero of these shifts is unsure by about that much, and those from the blank were mostly more negative than the measured ones.", "threshold_shift_of_all_cells_V": {"mean": -0.216, "standard_error": 0.064, "cells": 125, "mean_from_the_stack_with_no_layer": -0.003}, "r2SCAN": {"vacuum_step_hafnia_less_silica_eV": -0.515, "slab_gap_eV": 2.753, "highest_filled_state_shares": {"O": 0.95, "Si": 0.0, "Hf": 0.05, "Pa": 0.0, "Ta": 0.0}, "lowest_empty_state_shares": {"O": 0.09, "Si": 0.0, "Hf": 0.0, "Pa": 0.91, "Ta": 0.0}, "threshold_shift_V": -1.081, "largest_force_left_eV_per_angstrom": 0.114, "dopants": {"Pa": {"effective_coordination_number": 4.92, "oxygen_bond_angstrom": 2.151, "share_of_its_oxygens_on_Si": 0.09, "share_of_its_oxygens_on_Hf": 0.91}, "Ta": {"effective_coordination_number": 6.0, "oxygen_bond_angstrom": 1.995, "share_of_its_oxygens_on_Si": 0.23, "share_of_its_oxygens_on_Hf": 0.85}}, "Si_O_Si_bridges": 44, "oxygens_on_one_Si": 8, "O_O_bonds": 0}, "structure_from_the_learned_potentials": {"cell_angstrom": [10.5, 10.5, 28.0], "elements": "O O Si O O O O O O Si Si O Si Si Si O O O Si O O O Si O O O Si Si O O Si O O O Si O Si O O Si O O O O O Si O Si O Si Si O O Si Si Si O O O O O Si O O O O Si Si O O O O Hf O O Hf Hf O O Hf O O O Hf O O O O O O O O O Hf O O O Hf Hf O O Hf O Hf O O Hf O Hf O Hf O O O Hf O Hf Hf O O O O O Hf Hf O Hf Hf Hf Hf O O O O O O Hf O O O O Hf O O Pa O O O O O Pa O O O Ta O Ta O", "tags": "01111011100000101111101111100001011011100010001001100011011011101101010121122121111122211211222211222111122221212111122222112112111111221122222211111111111111", "positions_angstrom": [[4.499, 5.243, 8.042], [1.842, 2.748, 9.932], [5.404, 4.165, 11.958], [8.008, 6.576, 13.532], [2.329, 8.503, 11.833], [5.368, 9.921, 7.872], [6.871, 4.473, 12.538], [9.207, 0.194, 10.311], [10.249, 8.449, 11.145], [0.792, 3.009, 8.692], [7.914, 2.068, 6.418], [8.447, 5.785, 8.551], [2.76, 0.124, 5.678], [0.438, 2.083, 5.907], [7.67, 6.865, 9.474], [2.792, 8.955, 5.264], [0.656, 6.858, 13.04], [8.333, 8.345, 9.383], [0.801, 8.382, 12.354], [7.8, 6.314, 10.957], [7.693, 3.045, 18.223], [0.823, 3.657, 5.523], [3.642, 8.401, 10.856], [6.071, 0.941, 9.866], [7.731, 8.949, 11.847], [7.91, 2.15, 11.295], [1.533, 2.725, 11.568], [3.788, 9.513, 8.065], [1.086, 4.467, 7.973], [6.609, 2.054, 5.413], [2.963, 7.455, 6.095], [3.667, 6.936, 10.138], [4.731, 3.863, 5.788], [5.318, 2.58, 11.73], [4.809, 6.011, 9.447], [4.02, 1.155, 5.259], [0.431, 5.144, 12.913], [0.316, 8.106, 17.233], [5.009, 8.553, 11.742], [8.201, 5.135, 7.094], [9.337, 1.757, 5.665], [6.716, 5.608, 6.525], [0.073, 1.996, 11.759], [8.079, 3.522, 7.122], [2.84, 0.066, 7.297], [6.01, 0.874, 8.287], [6.094, 6.958, 9.127], [5.057, 2.26, 5.945], [9.622, 5.495, 6.324], [9.375, 1.783, 10.68], [6.423, 1.489, 11.332], [3.342, 8.028, 7.572], [1.396, 0.926, 5.217], [5.08, 5.308, 6.512], [9.857, 9.927, 14.692], [8.047, 5.549, 12.331], [7.493, 1.018, 7.608], [2.545, 1.952, 12.565], [1.471, 4.316, 12.004], [1.676, 6.366, 6.112], [5.15, 4.885, 10.548], [6.284, 9.203, 12.58], [9.817, 2.754, 9.434], [4.261, 6.503, 5.714], [3.514, 9.517, 9.681], [0.374, 9.509, 13.458], [0.707, 5.04, 6.461], [8.856, 9.159, 10.694], [0.707, 1.94, 7.489], [9.495, 4.844, 12.25], [5.08, 1.998, 7.558], [6.194, 8.699, 14.127], [9.227, 4.878, 21.244], [9.091, 8.565, 15.217], [8.378, 3.017, 15.439], [3.976, 2.291, 22.349], [7.476, 2.292, 22.351], [0.473, 3.051, 17.359], [5.725, 6.24, 22.724], [2.103, 9.241, 17.26], [5.632, 7.669, 18.982], [5.731, 10.497, 19.153], [8.734, 0.477, 14.183], [7.328, 1.387, 15.252], [0.472, 9.015, 20.968], [9.228, 3.436, 22.773], [3.975, 9.014, 20.965], [0.532, 4.869, 14.476], [4.02, 5.252, 17.108], [3.98, 6.292, 20.766], [9.405, 5.167, 18.937], [2.986, 3.411, 15.496], [7.47, 9.013, 20.966], [9.22, 10.127, 21.251], [7.474, 6.294, 20.766], [9.221, 0.992, 22.723], [2.182, 5.126, 19.14], [0.488, 6.633, 18.742], [5.723, 10.13, 21.254], [7.48, 3.764, 20.957], [2.225, 3.433, 22.767], [2.241, 3.939, 17.453], [5.802, 1.73, 17.344], [5.738, 3.805, 17.576], [7.896, 0.234, 16.787], [0.476, 6.294, 20.764], [5.728, 4.88, 21.242], [5.724, 0.995, 22.73], [0.472, 7.537, 22.354], [9.023, 10.308, 18.941], [3.974, 7.538, 22.354], [3.681, 9.858, 13.997], [9.22, 8.682, 22.778], [5.716, 5.098, 19.162], [7.439, 7.084, 15.316], [2.245, 7.723, 18.767], [7.292, 6.717, 18.714], [0.474, 2.291, 22.348], [2.223, 6.238, 22.72], [3.978, 3.762, 20.956], [2.224, 0.992, 22.721], [0.472, 1.043, 20.764], [9.14, 7.728, 18.878], [7.365, 1.072, 18.61], [7.47, 7.538, 22.355], [1.064, 5.642, 16.982], [0.714, 6.75, 15.332], [2.223, 10.125, 21.249], [3.981, 8.072, 14.979], [3.996, 6.677, 18.65], [5.421, 1.444, 14.621], [2.877, 6.301, 14.771], [3.775, 2.903, 18.308], [2.415, 10.355, 18.984], [3.981, 1.043, 20.766], [2.223, 8.681, 22.776], [4.05, 0.944, 18.498], [0.036, 10.316, 16.158], [7.471, 1.044, 20.767], [0.476, 3.763, 20.954], [5.721, 8.685, 22.783], [2.227, 4.877, 21.242], [9.224, 6.24, 22.722], [5.726, 3.438, 22.769], [3.415, 1.282, 14.474], [5.415, 6.513, 15.093], [3.197, 0.466, 16.596], [7.15, 5.501, 17.054], [1.94, 8.438, 15.344], [7.469, 8.17, 17.117], [9.221, 4.175, 16.96], [5.715, 3.884, 15.585], [3.94, 8.263, 16.946], [9.258, 6.165, 15.908], [4.241, 4.895, 14.976], [4.337, 4.539, 13.109], [9.114, 9.142, 17.395], [6.198, 0.322, 12.411]]}, "structure_after_r2SCAN": {"cell_angstrom": [10.5, 10.5, 28.0], "elements": "O O Si O O O O O O Si Si O Si Si Si O O O Si O O O Si O O O Si Si O O Si O O O Si O Si O O Si O O O O O Si O Si O Si Si O O Si Si Si O O O O O Si O O O O Si Si O O O O Hf O O Hf Hf O O Hf O O O Hf O O O O O O O O O Hf O O O Hf Hf O O Hf O Hf O O Hf O Hf O Hf O O O Hf O Hf Hf O O O O O Hf Hf O Hf Hf Hf Hf O O O O O O Hf O O O O Hf O O Pa O O O O O Pa O O O Ta O Ta O", "tags": "01111011100000101111101111100001011011100010001001100011011011101101010121122121111122211211222211222111122221212111122222112112111111221122222211111111111111", "positions_angstrom": [[4.499, 5.243, 8.042], [1.855, 2.784, 9.919], [5.533, 4.26, 11.908], [8.13, 6.666, 13.511], [2.461, 8.571, 11.837], [5.368, 9.921, 7.872], [7.006, 4.536, 12.487], [9.298, 0.267, 10.253], [10.389, 8.527, 11.014], [0.792, 3.009, 8.692], [7.914, 2.068, 6.418], [8.447, 5.785, 8.551], [2.76, 0.124, 5.678], [0.438, 2.083, 5.907], [7.718, 6.925, 9.438], [2.792, 8.955, 5.264], [0.74, 7.001, 12.979], [8.414, 8.391, 9.313], [0.902, 8.501, 12.26], [7.85, 6.436, 10.944], [7.99, 3.408, 18.07], [0.823, 3.657, 5.523], [3.758, 8.431, 10.856], [6.063, 0.994, 9.854], [7.865, 9.042, 11.776], [7.947, 2.219, 11.235], [1.559, 2.826, 11.552], [3.788, 9.513, 8.065], [1.086, 4.467, 7.973], [6.609, 2.054, 5.413], [2.963, 7.455, 6.095], [3.763, 6.96, 10.151], [4.731, 3.863, 5.788], [5.38, 2.673, 11.717], [4.885, 6.05, 9.409], [4.02, 1.155, 5.259], [0.522, 5.28, 12.904], [0.566, 8.446, 17.1], [5.132, 8.579, 11.743], [8.201, 5.135, 7.094], [9.337, 1.757, 5.665], [6.716, 5.608, 6.525], [0.098, 2.102, 11.75], [8.079, 3.522, 7.122], [2.84, 0.066, 7.297], [6.01, 0.874, 8.287], [6.144, 7.024, 9.062], [5.057, 2.26, 5.945], [9.622, 5.495, 6.324], [9.418, 1.845, 10.665], [6.465, 1.571, 11.289], [3.342, 8.028, 7.572], [1.396, 0.926, 5.217], [5.08, 5.308, 6.512], [9.988, 10.191, 14.533], [8.15, 5.653, 12.301], [7.493, 1.018, 7.608], [2.586, 2.066, 12.538], [1.541, 4.412, 11.997], [1.676, 6.366, 6.112], [5.32, 4.928, 10.472], [6.428, 9.302, 12.505], [9.821, 2.809, 9.412], [4.261, 6.503, 5.714], [3.569, 9.534, 9.682], [0.463, 9.673, 13.299], [0.707, 5.04, 6.461], [8.973, 9.221, 10.601], [0.707, 1.94, 7.489], [9.605, 4.971, 12.204], [5.08, 1.998, 7.558], [6.393, 8.888, 14.068], [9.509, 5.271, 21.114], [9.249, 8.842, 15.097], [8.611, 3.34, 15.348], [4.258, 2.684, 22.22], [7.758, 2.685, 22.222], [0.747, 3.367, 17.295], [6.007, 6.633, 22.595], [2.375, 9.562, 17.145], [5.902, 8.002, 18.834], [6.026, 10.877, 19.024], [8.87, 0.755, 14.047], [7.536, 1.727, 15.176], [0.754, 9.408, 20.838], [9.51, 3.829, 22.644], [4.257, 9.407, 20.835], [0.636, 5.062, 14.477], [4.255, 5.566, 16.974], [4.261, 6.685, 20.636], [9.643, 5.543, 18.789], [3.199, 3.687, 15.414], [7.752, 9.406, 20.837], [9.502, 10.52, 21.121], [7.755, 6.687, 20.636], [9.503, 1.385, 22.594], [2.474, 5.49, 19.015], [0.731, 6.993, 18.62], [6.005, 10.523, 21.124], [7.762, 4.157, 20.828], [2.506, 3.826, 22.638], [2.513, 4.256, 17.377], [6.103, 2.074, 17.181], [6.022, 4.152, 17.424], [8.114, 0.536, 16.681], [0.758, 6.688, 20.635], [6.01, 5.273, 21.113], [6.006, 1.388, 22.601], [0.754, 7.93, 22.224], [9.313, 10.686, 18.801], [4.256, 7.931, 22.224], [3.908, 10.169, 13.917], [9.502, 9.075, 22.649], [5.983, 5.449, 19.018], [7.624, 7.344, 15.256], [2.508, 8.064, 18.624], [7.57, 7.044, 18.584], [0.756, 2.684, 22.218], [2.505, 6.631, 22.591], [4.26, 4.155, 20.826], [2.506, 1.384, 22.591], [0.754, 1.436, 20.635], [9.404, 8.104, 18.774], [7.665, 1.442, 18.49], [7.752, 7.931, 22.225], [1.288, 5.936, 16.878], [0.928, 7.05, 15.235], [2.505, 10.518, 21.119], [4.167, 8.344, 14.829], [4.267, 7.011, 18.526], [5.68, 1.745, 14.454], [3.04, 6.563, 14.632], [4.071, 3.237, 18.191], [2.712, 10.695, 18.849], [4.263, 1.436, 20.637], [2.505, 9.074, 22.647], [4.342, 1.282, 18.365], [0.202, 10.62, 15.964], [7.753, 1.437, 20.638], [0.758, 4.156, 20.824], [6.003, 9.078, 22.653], [2.509, 5.27, 21.113], [9.506, 6.633, 22.593], [6.008, 3.831, 22.639], [3.673, 1.596, 14.378], [5.576, 6.773, 14.969], [3.451, 0.796, 16.469], [7.38, 5.822, 16.894], [2.153, 8.734, 15.22], [7.714, 8.481, 17.016], [9.548, 4.506, 16.803], [5.913, 4.166, 15.439], [4.185, 8.579, 16.784], [9.498, 6.501, 15.852], [4.427, 5.182, 14.868], [4.457, 4.707, 13.016], [9.349, 9.483, 17.269], [6.268, 0.394, 12.337]]}, "run_times": ["melt and quench of 2 cells with the learned potential PET-MAD, 64 runs (158 atoms): 1,996 to 6,061 s each on 4 vCPUs (AMD EPYC, Intel Xeon).", "r²SCAN relaxation, 128 runs (158 atoms): 222 to 3,724 s each on 16 vCPUs (AMD EPYC, Intel Xeon).", "HSE06 single point, 4 runs (158 atoms): 370 to 707 s each on 16 vCPUs (AMD EPYC, Intel Xeon)."]}